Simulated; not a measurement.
{"case": "Be in place of Al or Ga at the interface of Al₀.₂₅Ga₀.₇₅As on GaAs(001)", "method": "The results below are calculated by density functional theory, and not measured. Each follows the name of its functional. The learned potential PET-MAD relaxed 92 starting structures. From its lowest and displacements of the best, r²SCAN in our DFT code (PAW, 500 eV, Gaussian smearing of 0.1 eV) relaxed 20 to 0.02 eV/Å on a shifted 3×3 k-mesh, and gave the listed sites' values on 7×7. The cell keeps the clean superlattice's size. HSE06, also in our DFT code, ran on the whole cell at r²SCAN's structures. Its value is its difference from r²SCAN on 2×2, added to r²SCAN's. Taking that on 2×2 with another shift instead moves the energies and shifts that are given by up to 0.01 eV. Band edges are the bulk crystal's in the same functional, placed in the cell by the potential at its atoms. For the lower density, only each region's lowest site, and any undistorted rival of a distorted one, were relaxed again by r²SCAN in a wider cell, with spin where they had it and values on 4×4. The meshes leave a change of under about 0.03 eV between the densities unresolved. A site has spin only where a moment is given. Nothing has spin–orbit coupling.", "check_against_measurements": "Eight partition energies, of B, P and As between Si or Ge and SiGe and of Be and Zn at junctions on GaAs and InP, were compared with values worked out from measured concentrations, after scaling to the measured alloy where that differed. r²SCAN had the preferred side right in all eight and missed them by 0.05 eV (root mean square), and HSE06 by 0.07 eV, against 0.12 eV for guessing no preference. Arsenic was tested only against Ge, and the values on Si are means over two ordered alloys, of which that with 25% Ge gave P no preference. No measurement tested the segregation energies to the interface itself, the shifts, the offsets, any interstitial, any other dopant or host, or any other sort of junction.", "numerical_checks": "In 13 cases at such junctions, r²SCAN single points in VASP came within 0.02 eV of our DFT code's for one segregation energy each and any shift, and a finer k-mesh moved those by up to 0.02 eV. A longer search found no lower site for that energy. In eight more, with Li, Na, Cu, Br, Tl, Pb, Sc and Cd, r²SCAN in VASP came within 0.03 eV.", "limits": "This is one ordered interface at 0 K, with one dopant atom in each cell. It has no steps, dislocations, vacancies, clusters or second phases, which can dominate a real sample, and nothing tests whether so much of the dopant would dissolve.", "interface": "Calculated figures here are r²SCAN's, unless another method is named. The cell is a coherent (001) superlattice of 28 Å of GaAs and 28 Å of Al₀.₂₅Ga₀.₇₅As, in the zinc-blende structure, at r²SCAN's lattice constant of GaAs (a = 5.667 Å). The Al₀.₂₅Ga₀.₇₅As has under 0.1% of strain. The Al₀.₂₅Ga₀.₇₅As is an ordered stand-in for the random alloy, in which every As has one Al and three Ga neighbours. Its cation planes are alternately half Al and pure Ga, and the boundary is taken at the plane of Ga before the first with Al. The atoms and the period were relaxed in r²SCAN from the ideal lattice's sites. No intermixed or stepped interface was tried, and there are no dislocations.", "definitions": "The segregation energy is that of the cell with Be on the lowest site found at the interface, less that with it on the lowest found in one side's interior, both in place of Al or Ga. It is negative where the dopant prefers the interface, which reaches from about 3.5 Å under the boundary to 3.5 Å over it. The boundary is the height at which GaAs, below, meets Al₀.₂₅Ga₀.₇₅As. The energies in sites count from that lowest site at the interface. Every cell is neutral and has one dopant, so in an interior too the dopants form a sheet. Its carriers can pass to the other side, 1 to 2 nm away, so that reference isn't a bulk crystal's at a set Fermi level. The shift is the rise that the dopant gives to the bands of Al₀.₂₅Ga₀.₇₅As against those of GaAs, from the electrostatic potential at each side's deep atoms, followed along its slope to the boundary. Only one of the cell's two interfaces is doped. An offset is the edge of Al₀.₂₅Ga₀.₇₅As less that of GaAs. Sites that replace different atoms are compared at the chemical potentials that the crystals GaAs and AlGa₃As₄ set. It wasn't tried in place of As or as an interstitial, where it may lie lower.", "dopant_density_in_1e14_per_cm2": 1.56, "segregation_energy_eV": {"from the interior of GaAs": {"r2SCAN": 0.03, "HSE06": 0.03}, "from the interior of Al₀.₂₅Ga₀.₇₅As": {"r2SCAN": -0.05, "HSE06": -0.04}}, "band_offset_shift_eV": {"r2SCAN": null, "HSE06": null}, "lowest_site_at_the_interface": {"relaxed_in": "r2SCAN", "place": "the third atomic layer of GaAs", "sort": "in place of Ga", "height_over_the_boundary_A": -2.8, "neighbours": "4 As at 2.29 to 2.30 Å", "replaces_atom": 71}, "partition_energy_eV": {"inside Al₀.₂₅Ga₀.₇₅As less inside GaAs": {"r2SCAN": 0.08, "HSE06": 0.06}}, "band_offsets_eV": {"r2SCAN": {"clean": {"valence": -0.13, "conduction": 0.21}}, "HSE06": {"clean": {"valence": -0.13, "conduction": 0.19}}}, "at_a_lower_density_in_r2SCAN": {"dopant_density_in_1e14_per_cm2": 0.78, "segregation_energy_eV": {"from the interior of GaAs": 0.03, "from the interior of Al₀.₂₅Ga₀.₇₅As": -0.05}, "band_offset_shift_eV": null, "neighbours_at_the_interface": "4 As at 2.29 Å"}, "sites": [{"relaxed_in": "r2SCAN", "place": "the interior of GaAs", "sort": "in place of Ga", "height_over_the_boundary_A": -14.2, "neighbours": "4 As at 2.29 to 2.30 Å", "replaces_atom": 37, "counts_as_the_interface": false, "energy_eV": {"r2SCAN": -0.03, "HSE06": -0.03}}, {"relaxed_in": "r2SCAN", "place": "the seventh atomic layer of GaAs", "sort": "in place of Ga", "height_over_the_boundary_A": -8.5, "neighbours": "4 As at 2.29 to 2.30 Å", "replaces_atom": 53, "counts_as_the_interface": false, "energy_eV": {"r2SCAN": -0.02}}, {"relaxed_in": "r2SCAN", "place": "the third atomic layer of GaAs", "sort": "in place of Ga", "height_over_the_boundary_A": -2.8, "neighbours": "4 As at 2.29 to 2.30 Å", "replaces_atom": 71, "counts_as_the_interface": true, "energy_eV": {"r2SCAN": 0.0, "HSE06": 0.0}, "band_offset_shift_eV": {"r2SCAN": null, "HSE06": null}}, {"relaxed_in": "r2SCAN", "place": "the first atomic layer of GaAs", "sort": "in place of Ga", "height_over_the_boundary_A": 0.0, "neighbours": "4 As at 2.30 Å", "replaces_atom": 77, "counts_as_the_interface": true, "energy_eV": {"r2SCAN": 0.02}, "band_offset_shift_eV": {"r2SCAN": null}}, {"relaxed_in": "r2SCAN", "place": "the second atomic layer of Al₀.₂₅Ga₀.₇₅As", "sort": "in place of Al", "height_over_the_boundary_A": 2.8, "neighbours": "4 As at 2.29 to 2.30 Å", "replaces_atom": 85, "counts_as_the_interface": true, "energy_eV": {"r2SCAN": 0.02, "HSE06": 0.01}, "band_offset_shift_eV": {"r2SCAN": null, "HSE06": null}}, {"relaxed_in": "r2SCAN", "place": "the second atomic layer of Al₀.₂₅Ga₀.₇₅As", "sort": "in place of Ga", "height_over_the_boundary_A": 2.8, "neighbours": "4 As at 2.29 to 2.30 Å", "replaces_atom": 87, "counts_as_the_interface": true, "energy_eV": {"r2SCAN": 0.04}, "band_offset_shift_eV": {"r2SCAN": null}}, {"relaxed_in": "r2SCAN", "place": "the interior of Al₀.₂₅Ga₀.₇₅As", "sort": "in place of Ga", "height_over_the_boundary_A": 11.3, "neighbours": "4 As at 2.30 Å", "replaces_atom": 109, "counts_as_the_interface": false, "energy_eV": {"r2SCAN": 0.08}}, {"relaxed_in": "r2SCAN", "place": "the interior of Al₀.₂₅Ga₀.₇₅As", "sort": "in place of Al", "height_over_the_boundary_A": 14.2, "neighbours": "4 As at 2.29 Å", "replaces_atom": 117, "counts_as_the_interface": false, "energy_eV": {"r2SCAN": 0.05, "HSE06": 0.04}}], "change_in_an_electrons_potential_energy": {"about": "In r²SCAN, with the dopant on that lowest site: the median over the other atoms in slices of 4 Å, against the deep atoms of GaAs.", "height_over_the_boundary_A": [-26, -22, -18, -14, -10, -6, -1, 2, 6, 10, 14, 18, 22, 26, 28], "eV": [-0.04, -0.05, -0.04, -0.01, 0.05, 0.26, 0.29, 0.19, 0.1, 0.04, 0.01, -0.01, -0.02, -0.03, -0.04]}, "why_null": ["For r²SCAN's shift, HSE06's shift, the lower density's shift and a shift in sites: the doped cell has a partly filled band or bent bands, so that the shift depends on where it's read."], "structures": {"about": "Cartesian positions in Å, both relaxed in r²SCAN. The doped one has the lowest site at the interface, and began from PET-MAD's relaxed structure. Atoms count from 1.", "cell": [[8.0147, 0.0, 0.0], [0.0, 8.0147, 0.0], [0.0, 0.0, 56.6979]], "boundary_z": 27.62, "clean": ["As 4.007 2.005 0.701", "As -0.001 6.013 0.701", "As 4.007 6.010 0.701", "As -0.001 2.002 0.701", "Ga -0.001 0.000 2.118", "Ga 4.007 4.007 2.118", "Ga 4.007 0.000 2.116", "Ga 0.000 4.007 2.116", "As 2.004 0.000 3.534", "As 6.011 4.007 3.534", "As 6.010 0.000 3.534", "As 2.003 4.007 3.534", "Ga 2.004 2.003 4.951", "Ga 6.011 6.011 4.951", "Ga 2.004 6.011 4.951", "Ga 6.011 2.004 4.951", "As 4.008 2.003 6.367", "As 0.000 6.011 6.368", "As 4.007 6.010 6.368", "As 0.000 2.003 6.367", "Ga 0.000 0.000 7.784", "Ga 4.007 4.007 7.784", "Ga 4.007 0.000 7.784", "Ga 0.000 4.007 7.784", "As 2.004 0.000 9.201", "As 6.011 4.007 9.201", "As 6.011 0.000 9.201", "As 2.004 4.007 9.201", "Ga 2.004 2.003 10.618", "Ga 6.011 6.011 10.618", "Ga 2.003 6.011 10.618", "Ga 6.011 2.004 10.618", "As 4.007 2.004 12.035", "As 0.000 6.011 12.035", "As 4.007 6.011 12.035", "As 0.000 2.004 12.034", "Ga -0.001 0.000 13.451", "Ga 4.007 4.008 13.451", "Ga 4.007 0.000 13.452", "Ga -0.001 4.007 13.451", "As 2.003 0.001 14.868", "As 6.010 4.008 14.868", "As 6.010 0.001 14.868", "As 2.003 4.008 14.868", "Ga 2.003 2.004 16.284", "Ga 6.010 6.012 16.285", "Ga 2.003 6.012 16.285", "Ga 6.010 2.005 16.284", "As 4.006 2.004 17.701", "As -0.001 6.012 17.701", "As 4.006 6.012 17.701", "As -0.001 2.005 17.701", "Ga -0.001 0.001 19.118", "Ga 4.006 4.008 19.118", "Ga 4.006 0.001 19.119", "Ga -0.001 4.008 19.118", "As 2.002 0.001 20.535", "As 6.009 4.008 20.535", "As 6.009 0.001 20.535", "As 2.002 4.008 20.535", "Ga 2.002 2.004 21.952", "Ga 6.009 6.011 21.952", "Ga 2.002 6.012 21.952", "Ga 6.010 2.004 21.952", "As 4.006 2.004 23.368", "As -0.002 6.011 23.368", "As 4.005 6.012 23.368", "As -0.002 2.005 23.368", "Ga -0.001 0.001 24.784", "Ga 4.006 4.008 24.784", "Ga 4.006 0.000 24.786", "Ga -0.001 4.008 24.786", "As 2.001 0.000 26.201", "As 6.008 4.007 26.201", "As 6.011 0.000 26.201", "As 2.004 4.007 26.201", "Ga 2.003 2.003 27.618", "Ga 6.010 6.011 27.618", "Ga 2.003 6.011 27.618", "Ga 6.010 2.003 27.618", "As 4.007 2.003 29.037", "As 0.000 6.011 29.037", "As 4.007 6.011 29.037", "As -0.001 2.003 29.037", "Al 0.000 0.000 30.454", "Al 4.008 4.007 30.453", "Ga 4.007 0.000 30.456", "Ga -0.001 4.007 30.456", "As 2.001 -0.001 31.872", "As 6.009 4.006 31.872", "As 6.013 -0.001 31.872", "As 2.006 4.006 31.872", "Ga 2.004 2.003 33.291", "Ga 6.011 6.010 33.291", "Ga 2.004 6.010 33.291", "Ga 6.011 2.003 33.291", "As 4.008 2.004 34.710", "As 0.000 6.012 34.710", "As 4.008 6.009 34.710", "As 0.000 2.002 34.710", "Al 0.000 0.000 36.127", "Al 4.007 4.007 36.127", "Ga 4.007 0.000 36.127", "Ga 0.000 4.007 36.127", "As 2.003 0.000 37.544", "As 6.010 4.007 37.545", "As 6.013 0.000 37.544", "As 2.006 4.007 37.544", "Ga 2.004 2.004 38.964", "Ga 6.011 6.011 38.964", "Ga 2.004 6.011 38.964", "Ga 6.011 2.003 38.964", "As 4.008 2.005 40.383", "As 0.000 6.013 40.383", "As 4.008 6.010 40.383", "As 0.000 2.002 40.383", "Al 0.000 0.000 41.800", "Al 4.007 4.008 41.800", "Ga 4.007 0.000 41.800", "Ga -0.001 4.007 41.800", "As 2.002 0.001 43.217", "As 6.009 4.008 43.217", "As 6.012 0.001 43.217", "As 2.005 4.008 43.217", "Ga 2.003 2.004 44.636", "Ga 6.010 6.011 44.637", "Ga 2.003 6.012 44.636", "Ga 6.010 2.004 44.636", "As 4.006 2.006 46.056", "As -0.001 6.013 46.056", "As 4.006 6.010 46.055", "As -0.001 2.003 46.055", "Al -0.001 0.000 47.473", "Al 4.006 4.008 47.473", "Ga 4.006 0.001 47.472", "Ga -0.001 4.008 47.472", "As 2.001 0.001 48.890", "As 6.008 4.008 48.890", "As 6.011 0.001 48.890", "As 2.003 4.008 48.890", "Ga 2.002 2.005 50.309", "Ga 6.010 6.012 50.309", "Ga 2.002 6.012 50.309", "Ga 6.010 2.004 50.309", "As 4.006 2.007 51.728", "As -0.001 6.014 51.728", "As 4.006 6.010 51.728", "As -0.001 2.002 51.728", "Al -0.001 0.001 53.147", "Al 4.006 4.008 53.147", "Ga 4.006 0.001 53.144", "Ga -0.001 4.008 53.144", "As 2.003 0.000 54.563", "As 6.010 4.008 54.563", "As 6.010 0.001 54.563", "As 2.003 4.007 54.563", "Ga 2.003 2.004 55.982", "Ga 6.010 6.011 55.982", "Ga 2.003 6.011 55.982", "Ga 6.011 2.004 55.982"], "doped": ["As 4.003 1.993 0.722", "As -0.004 6.001 0.722", "As 4.003 5.998 0.722", "As -0.004 1.990 0.722", "Ga -0.004 -0.012 2.142", "Ga 4.003 3.996 2.142", "Ga 4.003 -0.012 2.140", "Ga -0.004 3.996 2.140", "As 2.000 -0.012 3.562", "As 6.007 3.995 3.562", "As 6.006 -0.012 3.562", "As 1.999 3.995 3.562", "Ga 1.999 1.992 4.982", "Ga 6.006 5.999 4.982", "Ga 1.999 5.999 4.982", "Ga 6.006 1.992 4.982", "As 4.003 1.992 6.403", "As -0.005 5.999 6.403", "As 4.003 5.999 6.403", "As -0.005 1.992 6.403", "Ga -0.005 -0.012 7.824", "Ga 4.002 3.995 7.824", "Ga 4.002 -0.012 7.823", "Ga -0.005 3.995 7.824", "As 1.999 -0.012 9.244", "As 6.005 3.995 9.245", "As 6.005 -0.012 9.244", "As 1.999 3.995 9.245", "Ga 1.999 1.991 10.665", "Ga 6.005 6.000 10.665", "Ga 1.999 6.000 10.665", "Ga 6.005 1.991 10.666", "As 4.002 1.991 12.087", "As -0.006 6.000 12.084", "As 4.002 6.001 12.087", "As -0.005 1.991 12.084", "Ga -0.006 -0.012 13.507", "Ga 4.001 3.996 13.507", "Ga 4.002 -0.012 13.512", "Ga -0.006 3.996 13.505", "As 1.995 -0.011 14.929", "As 6.007 3.997 14.924", "As 6.008 -0.011 14.929", "As 1.996 3.997 14.924", "Ga 1.996 1.996 16.350", "Ga 6.008 5.998 16.351", "Ga 1.995 5.998 16.352", "Ga 6.007 1.996 16.351", "As 4.001 1.997 17.761", "As -0.007 5.995 17.773", "As 4.001 6.000 17.762", "As -0.006 2.000 17.773", "Ga -0.006 -0.009 19.190", "Ga 4.001 3.998 19.190", "Ga 4.001 -0.008 19.184", "Ga -0.006 3.997 19.216", "As 2.000 -0.009 20.594", "As 5.992 3.997 20.616", "As 6.002 -0.008 20.594", "As 2.010 3.998 20.615", "Ga 2.040 1.987 22.037", "Ga 5.962 6.011 22.036", "Ga 2.038 6.011 22.037", "Ga 5.964 1.986 22.039", "As 4.001 1.883 23.488", "As -0.008 6.016 23.392", "As 4.000 6.117 23.488", "As -0.005 1.985 23.393", "Ga -0.006 -0.006 24.845", "Ga 4.002 4.000 24.738", "Be 4.000 -0.005 24.791", "Ga -0.006 4.002 24.792", "As 2.110 -0.007 26.091", "As 5.992 4.001 26.188", "As 5.891 -0.007 26.090", "As 2.011 3.999 26.187", "Ga 2.005 1.954 27.547", "Ga 5.996 6.048 27.545", "Ga 2.006 6.045 27.544", "Ga 5.997 1.955 27.545", "As 4.002 1.994 28.990", "As -0.006 6.016 28.968", "As 4.001 6.007 28.989", "As -0.007 1.983 28.969", "Al -0.005 -0.008 30.397", "Al 4.005 4.001 30.396", "Ga 4.002 -0.006 30.402", "Ga -0.004 4.000 30.370", "As 1.996 -0.009 31.826", "As 6.012 3.999 31.815", "As 6.010 -0.009 31.826", "As 1.996 3.999 31.813", "Ga 1.998 1.998 33.239", "Ga 6.010 6.000 33.240", "Ga 1.998 5.999 33.239", "Ga 6.010 1.998 33.239", "As 4.004 1.999 34.664", "As -0.003 6.002 34.668", "As 4.004 5.999 34.664", "As -0.003 1.995 34.668", "Al -0.003 -0.009 36.086", "Al 4.004 3.999 36.087", "Ga 4.004 -0.008 36.082", "Ga -0.003 3.999 36.089", "As 2.000 -0.009 37.508", "As 6.006 3.999 37.510", "As 6.009 -0.009 37.508", "As 2.003 3.999 37.510", "Ga 2.001 1.994 38.932", "Ga 6.008 6.003 38.931", "Ga 2.001 6.003 38.932", "Ga 6.008 1.994 38.931", "As 4.005 1.996 40.356", "As -0.003 6.004 40.356", "As 4.005 6.000 40.356", "As -0.003 1.993 40.355", "Al -0.003 -0.009 41.777", "Al 4.004 3.998 41.776", "Ga 4.004 -0.009 41.777", "Ga -0.003 3.998 41.776", "As 1.999 -0.010 43.199", "As 6.007 3.997 43.198", "As 6.010 -0.010 43.199", "As 2.002 3.997 43.198", "Ga 2.001 1.994 44.621", "Ga 6.008 6.001 44.621", "Ga 2.001 6.001 44.621", "Ga 6.008 1.994 44.621", "As 4.004 1.995 46.045", "As -0.003 6.002 46.045", "As 4.004 5.999 46.045", "As -0.003 1.992 46.045", "Al -0.003 -0.010 47.465", "Al 4.004 3.997 47.466", "Ga 4.004 -0.010 47.465", "Ga -0.003 3.997 47.465", "As 1.999 -0.011 48.887", "As 6.007 3.996 48.887", "As 6.009 -0.011 48.887", "As 2.002 3.996 48.887", "Ga 2.001 1.993 50.310", "Ga 6.008 6.000 50.310", "Ga 2.001 6.000 50.310", "Ga 6.008 1.993 50.310", "As 4.004 1.995 51.734", "As -0.003 6.002 51.734", "As 4.004 5.997 51.733", "As -0.003 1.990 51.733", "Al -0.004 -0.011 53.155", "Al 4.004 3.996 53.155", "Ga 4.004 -0.011 53.152", "Ga -0.004 3.996 53.153", "As 2.000 -0.012 54.576", "As 6.007 3.996 54.576", "As 6.007 -0.011 54.576", "As 2.000 3.996 54.576", "Ga 2.000 1.992 55.999", "Ga 6.007 6.000 55.999", "Ga 2.000 6.000 55.999", "Ga 6.007 1.992 55.999"]}, "run_times": ["r²SCAN relaxation in our DFT code, 21 runs (160 atoms): 256 to 811 s each on 16 vCPUs (AMD EPYC).", "search of the dopant's sites with the learned potential PET-MAD (160 atoms): 146 s on 16 vCPUs (Intel Xeon).", "r²SCAN single point in our DFT code, 12 runs (2 to 160 atoms): 5 to 140 s each on 16 vCPUs (AMD EPYC).", "r²SCAN single point in our DFT code, 17 runs (160 atoms): 230 to 472 s each on 32 vCPUs (AMD EPYC).", "HSE06 single point in our DFT code, 10 runs (160 atoms): 169 to 220 s each on 32 vCPUs (AMD EPYC).", "HSE06 single point in our DFT code, 2 runs (2 to 8 atoms): 9 to 20 s each on 16 vCPUs (AMD EPYC).", "r²SCAN relaxation in our DFT code, 4 runs (320 atoms): 217 to 499 s each on 32 vCPUs (AMD EPYC).", "r²SCAN single point in our DFT code, 4 runs (320 atoms): 337 to 1,349 s each on 60 vCPUs (AMD EPYC, Intel Xeon).", "r²SCAN band edges of a bulk crystal in our DFT code, 4 runs (2 to 8 atoms): 2 to 15 s each on 16 vCPUs (AMD EPYC).", "HSE06 band edges of a bulk crystal in our DFT code, 2 runs (2 to 8 atoms): 8 to 34 s each on 16 vCPUs (AMD EPYC)."]}